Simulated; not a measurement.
{"formula": "Mg4Ag2Zn2Ga", "space_group": "P-1", "property": "relaxed structure and formation energy", "method": {"name": "r²SCAN", "program": "dft", "known_error": "On alloys and other crystals with few anions or none in our tests, it missed measured formation enthalpies by 0.05 eV per atom and volumes by 1.5% on average. Its competing phases and elements may have used any of our builds. Put on one zero, their energies agreed within 0.13 meV per atom in nine of ten, but about one magnetic run in fifty ended in another state."}, "notes": ["A learned potential took the relaxation's first steps, and DFT finished it. No distortion of lower symmetry was looked for, except any that an order of spins or orbitals brings, so the crystal may be unstable against one.", "The hull is built from a list of measured and predicted phases of these elements, in the same method. Most of those were relaxed by a learned potential and then loosely by DFT, which in a few left the potential's cell as it was.", "In our tests the cohesive energies of 22 transition metals missed by 0.4 eV per atom on average, and a compound carries its elements' errors in proportion.", "The states at the Fermi level are averaged over about 0.1 eV.", "A label such as Mg1 counts that element's sites, in the structure's order.", "The formation energy is relative to hcp Mg, fcc Ag, hcp Zn and α-Ga.", "Our list of phases has no other structure of this formula, so none was compared."], "structure": {"cell": {"a": 5.197, "b": 5.217, "c": 6.637, "alpha": 71.27, "beta": 72.84, "gamma": 82.84}, "sites": [["Mg", "2i", 0.3319, 0.772, 0.6913], ["Mg", "2i", 0.4035, 0.7994, 0.2184], ["Ag", "2i", 0.2081, 0.3809, 0.13], ["Zn", "2i", 0.1663, 0.332, 0.578], ["Ga", "1a", 0, 0, 0]], "relaxed_in": "r²SCAN", "before_relaxation": {"source": "a calculated one from the Alexandria database", "space_group": "P-1", "cell": {"a": 5.037, "b": 5.235, "c": 6.886, "alpha": 73.01, "beta": 76.06, "gamma": 84.73}, "sites": [["Mg", "2i", 0.2977, 0.7567, 0.6834], ["Mg", "2i", 0.4147, 0.8122, 0.2234], ["Ag", "2i", 0.2351, 0.3891, 0.1087], ["Zn", "2i", 0.1604, 0.3045, 0.5454], ["Ga", "1a", 0, 0, 0]]}}, "values": {"formation_energy_eV_per_atom": -0.075, "energy_above_hull_meV_per_atom": 112, "cohesive_energy_eV_per_atom": 2.12, "band_gap_eV": 0.0, "states_at_fermi_level_per_eV_per_atom": 0.23, "unenhanced_sommerfeld_coefficient_mJ_per_K2_per_mol_of_atoms": 0.55, "density_g_per_cm3": 5.24, "volume_Å3_per_atom": 18.08, "magnetic_order": "none", "dimensions_of_bonding": 3, "is_polar": false, "nearest_neighbours_Å": {"Zn–Zn": 2.5, "Zn–Ga": 2.72, "Mg–Ga": 2.75, "Mg–Ag": 2.81}, "neighbours": {"Mg1": "1 Ga at 2.75 Å, 3 Zn (1 at 2.79, 1 at 2.86 and 1 at 2.93 Å), 3 Ag (1 at 2.81, 1 at 2.89 and 1 at 2.91 Å) and 4 Mg at 3.01 to 3.11 Å", "Mg2": "2 Ga at 2.80 and 3.16 Å, 3 Ag (1 at 2.81, 1 at 2.91 and 1 at 3.00 Å), 3 Zn (1 at 2.85, 1 at 2.90 and 1 at 2.94 Å) and 4 Mg at 2.95 to 3.07 Å", "Ag": "6 Mg at 2.81 to 3.00 Å, 2 Ga at 2.84 and 3.20 Å, 2 Zn at 2.85 and 2.95 Å and 2 Ag at 3.06 and 3.19 Å", "Zn": "1 Zn at 2.50 Å, 1 Ga at 2.72 Å, 6 Mg at 2.79 to 2.94 Å and 2 Ag at 2.85 and 2.95 Å", "Ga": "2 Zn at 2.72 Å, 6 Mg (2 at 2.75, 2 at 2.80 and 2 at 3.16 Å) and 4 Ag (2 at 2.84 and 2 at 3.20 Å) [cuboctahedron]"}, "lowest_mixture_of_other_formulas": [{"formula": "MgAg", "space_group": "Pm-3m", "share_of_atoms": 0.444, "formation_energy_eV_per_atom": -0.211, "structure_is_from": "the Materials Project"}, {"formula": "MgZn2", "space_group": "P6_3/mmc", "share_of_atoms": 0.333, "formation_energy_eV_per_atom": -0.165, "structure_is_from": "the Materials Project"}, {"formula": "MgGa", "space_group": "Cmcm", "share_of_atoms": 0.222, "formation_energy_eV_per_atom": -0.173, "structure_is_by_analogy": true}], "energy_above_that_mixture_meV_per_atom": 112}, "notes_on_the_results": {"notes": ["No lower state came from starting with parallel spins."]}, "run_times": {"relaxation_and_ground_state": ["The learned potential PET-MAD, first guess at the structure, which DFT may not use (9 atoms): 15 s on 4 vCPUs (AMD EPYC).", "r²SCAN single point (9 atoms, 72 k-points, spin-polarised): 17 s on 4 vCPUs (AMD EPYC).", "r²SCAN single point, 4 runs (9 atoms): from 7 s (245 k-points, light settings) to 18 s (640 k-points) on 16 vCPUs (AMD EPYC), summing to 53 s.", "r²SCAN relaxation, 2 runs (9 atoms): 26 s (640 k-points, 5 steps) and 32 s (280 k-points, 11 steps) on 16 vCPUs (AMD EPYC).", "r²SCAN single point with band energies (9 atoms, 300 k-points, bands at 742 k-points): 18 s on 16 vCPUs (AMD EPYC).", "Together these used 37 vCPU-minutes."]}}